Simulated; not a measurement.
{"formula": "HfZn2", "space_group": "Fd-3m", "property": "relaxed structure and ground state", "method": {"name": "PBE+D3", "program": "dft", "in_general": "The crystal is relaxed with density functional theory in a plane-wave PAW code, using PBE+D3, with spin. That is PBE, a GGA functional, with the D3(BJ) correction for dispersion forces. DFT starts from a learned potential's guess (PET-MAD or PET-OMat) where that lies near the starting structure, and from the starting structure too where the guess goes far. A few collinear magnetic orders are tried wherever a moment survives, and the relaxation keeps the starting symmetry unless such an order lowers it. All this is at 0 K, for perfectly ordered crystals, without zero-point energy, spin–orbit coupling or a Hubbard U."}, "structure": {"origin_choice": 2, "cell": {"a": 7.251}, "sites": [["Hf", "8a", 0.125, 0.125, 0.125], ["Zn", "16d", 0.5, 0.5, 0.5]], "relaxed_in": "PBE+D3", "starting_structure": "a measured one from the Crystallography Open Database", "before_relaxation": {"space_group": "Fd-3m", "origin_choice": 2, "cell": {"a": 7.32}, "sites": [["Hf", "8a", 0.125, 0.125, 0.125], ["Zn", "16d", 0.5, 0.5, 0.5]]}}, "values": {"volume_Å3_per_atom": 15.88, "density_g_per_cm3": 10.78, "formation_energy_eV_per_atom": -0.242, "band_gap_eV": 0.0, "magnetic_order": "ferromagnetic", "net_spin_moment_μB_per_formula_unit": 0.75, "largest_atomic_spin_moment_μB": 0.42}, "measured": ["Measured at an unlisted temperature: a = 7.320 Å (Zeitschrift für Naturforschung B 36, 1547, 1981; COD 7221109). The relaxed volume is 2.8% smaller."], "notes_on_the_results": {"notes": ["Relaxed HfZn₂: space group Fd-3m, 6 atoms in the primitive cell, 15.88 Å³ per atom, 10.78 g/cm³", "Neighbours: Hf has 12 Zn at 3.01 Å and 4 Hf at 3.14 Å. Zn has 6 Zn at 2.56 Å and 6 Hf at 3.01 Å [icosahedron].", "Formation energy: −0.242 eV per atom, from hcp Hf (space group P6_3/mmc) and hcp Zn (space group P6_3/mmc).", "Magnetism: ferromagnetic, with a net moment of 0.75 μB per formula unit (μ₀M = 0.182 T). The moments within atomic spheres, whose radii are about 0.4 of each atom's shortest bond and so grow with it, are Hf 0.42 μB.", "This is the lowest state found from seven collinear starts. On the structure relaxed from parallel spins, rougher runs with fewer k-points give the states these energies in meV per Hf, by the share of Hf–Hf pairs that are opposed: parallel, 0; 1/4 at 3.14 Å and 7/12 at 6.01 Å (0.3 μB on Hf), +15.0; 1/4 at 3.14 Å and 3/4 at 6.01 Å (0.3 μB on Hf), +15.1; no moments, +30. With each relaxed and with the full k-points, the best other state lies 12.6 meV per Hf higher.", "Band gap (PBE+D3): none, so it is a metal. The density of states at the Fermi level, averaged over about 0.1 eV, is 0.75 per eV per atom. Its spin polarisation is 40%, in favour of the minority spin."]}, "run_times": {"this_calculation": ["PBE+D3 single point, 11 runs: from 3 s (6 atoms, 7×7×7 k-mesh, light settings) to 3.0 min (12 atoms, 216 k-points, spin-polarised, light settings) on 4 vCPUs (Intel Xeon), summing to 8.0 min.", "PBE+D3 single point, 2 runs (spin-polarised, light settings): 20 s (24 atoms, 108 k-points) and 26 s (12 atoms, 216 k-points) on 16 vCPUs (AMD EPYC).", "PBE+D3 relaxation (6 atoms, 432 k-points, spin-polarised, 4 steps): 40 s on 4 vCPUs (Intel Xeon).", "PBE+D3 relaxation (12 atoms, 242 k-points, spin-polarised, 6 steps): 46 s on 16 vCPUs (AMD EPYC).", "PBE+D3 single point with band energies (6 atoms, 1,024 k-points, bands at 96 k-points, spin-polarised): 15 s on 4 vCPUs (AMD EPYC).", "s-dftd3, D3 dispersion energies at several volumes (6 atoms): 1 s on 4 vCPUs (Intel Xeon).", "Together these used 60 vCPU-minutes."]}}